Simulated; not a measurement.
{"formula": "Mg4Ir7As6", "space_group": "Im-3m", "property": "Mössbauer parameters", "of": {"nucleus": "193Ir"}, "method": {"name": "r²SCAN", "program": "dft", "known_error": "These runs use's own PAW data, which differ from the ground state's."}, "notes": ["Spin–orbit coupling is left out, which can move the gradients at and beside Ir. In our tests it moved some heavy elements' by next to nothing, and Bi's in Bi₂Se₃ by over half."], "values": {"sites": {"Ir1": {"isomer_shift_mm_per_s": -0.93, "quadrupole_splitting_mm_per_s": 0}, "Ir2": {"isomer_shift_mm_per_s": -1.04, "quadrupole_splitting_mm_per_s": 1.26, "Vzz_1e21_V_per_m2": 8.17, "asymmetry": 0, "Vzz_axis": "along ⟨100⟩"}}, "mean_isomer_shift_mm_per_s": -1.02}, "structure": {"cell": {"a": 8.116}, "sites": [["Mg", "8c", 0.25, 0.25, 0.25], ["Ir", "2a", 0, 0, 0], ["Ir", "12d", 0.25, 0, 0.5], ["As", "12e", 0.3145, 0, 0]], "relaxed_in": "r²SCAN", "starting_structure": "a measured one from the Crystallography Open Database"}, "ground_state": {"method": "r²SCAN", "program": "dft", "energy_above_hull_meV_per_atom": 6, "magnetic_order": "none"}, "notes_on_the_results": {"notes": ["The parameters are for atoms at rest. Velocities are for the γ ray of 73 keV. The splitting has the sign of eQVzz, for the ground level's tabulated quadrupole moment Q of +751 mb (Stone, IAEA, INDC(NDS)-0833, 2021). A site's number counts its element's sites in the structure's order.", "By Löwdin's projections in the DFT code, Ir1's d orbitals hold 8.10 electrons; Ir2's d orbitals hold 8.26 electrons, and dxy + dx²−y² − (dxz + dyz)/2 − dz² is +0.30, with z along the axis of Vzz. These counts move charge from anions to cations, so they compare only between sites with like neighbours, and to about 0.03 electron. A positive imbalance makes Vzz more positive, but uneven p orbitals, which aren't counted, often outweigh it.", "The isomer shift is against Ir metal, from the density at the nucleus by a straight line that is fitted to the measured shifts of 7 sites. So few sites make the known error itself unsure, and five of them are complex ions, which we calculated in salts of our own choice."]}, "run_times": {"this_property": ["r²SCAN single point with electric field gradients (17 atoms, 9×9×9 k-mesh): 39 s on 4 vCPUs (Intel Xeon).", "r²SCAN single point with electric field gradients on a coarser k-mesh as a check (17 atoms, 7×7×7 k-mesh): 38 s on 4 vCPUs (Intel Xeon).", "r²SCAN single point (17 atoms, 7×7×7 k-mesh): 18 s on 4 vCPUs (AMD EPYC).", "Together these used 6.3 vCPU-minutes."]}}